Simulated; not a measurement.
{"formula": "TiO2", "space_group": "P4_2/mnm", "property": "point defect", "of": {"defect": "Mn on Ti's site"}, "method": {"name": "r²SCAN supercell at one k-point, searched from several starting structures in PBEsol, corrected for its size, and set against HSE06's band edges, with the energies of the states that are stable or nearly so from a larger supercell of 192 atoms", "program": "VASP 6.6.1, with our DFT code for the band edges and the permittivity, and pydefect 0.10.1 for the correction", "known_error": "Twenty-nine levels of Ti to Cu, nearly all in tetrahedral semiconductors, were 0.2 eV from measured ones on average, but both in gaps of over 3.5 eV were 0.8 too high; formation energies were 0.5 eV off for Schottky and Frenkel pairs, nearly all in halides, and a like calculation of neutral oxygen vacancies was 0.8 eV off; those tests had no larger supercell. This method failed a later check on 3d metals on a host atom's site, though it would have passed without the cases in Ge. It missed 8 of 35 measured levels, and we allowed at most a fifth. With each missed one put at a band edge, it was off by 19% of the gap on average, and a guess of mid-gap by 23%. That leaves out 10 more, which it hadn't been run for. Of the 19 in hosts other than Ge it missed 1, and was off by 10%, against that guess's 24%."}, "notes": ["Charges from +3 to −3 were calculated, in a supercell of 78 atoms whose images lie 9.7 Å apart. There, at one mean-value k-point, away from Γ, VASP relaxed 41 defect structures with PBEsol, and then, with r²SCAN, the best at each charge that the defect held. A relaxation stops, often at its first step in the second functional, once it is predicted to gain under 4 meV more in the first or 8 meV in the second, and that gain is counted. One that runs out of steps may have up to 50 meV left. The size correction (after Kumagai and Oba) uses a static permittivity of over 200.", "Only the nearest neighbours are listed, so longer bonds may be left out. In such a compound of Ti, HSE06's gap may be too wide as well as too narrow, and the levels' depths err with it. The edges' error also passes into the formation energies of charged states, and of those with a shallow or localised carrier.", "The remaining notes are on the crystal's structure and ground state.", "A real form can lie above another if it is made at high pressure or temperature. DFT can also misrank two forms, as r²SCAN puts rutile above anatase, and hcp Co above bcc.", "The gap in r²SCAN is typically 20 to 30% too narrow, by our tests."], "caution": "Some of these results are doubtful; see the notes after them.", "values": {"host_band_gap_eV": 3.38, "stable_charges": null, "transition_levels": [{"charges": "+3/+1", "above_valence_band_eV": null, "below_conduction_band_eV": null}], "formation_energy_with_fermi_level_at_valence_band_top_eV": {"+3": -0.36, "+2": 0.27, "+1": null}, "formation_energy_with_fermi_level_in_mid_gap_eV": null, "growth_for_these_energies": {"favours_the_defect": "most", "chemical_potentials_from_elements_at_0_K_eV": {"Mn": -3.83, "Ti": -7.74}, "in_equilibrium_with": ["solid MnO₂ from the Materials Project"]}}, "structure": {"cell": {"a": 4.597, "c": 2.954}, "sites": [["Ti", "2a", 0, 0, 0], ["O", "4f", 0.3046, 0.3046, 0]], "relaxed_in": "r²SCAN", "starting_structure": "a measured one from the Crystallography Open Database"}, "ground_state": {"method": "r²SCAN", "program": "our DFT code", "energy_above_hull_meV_per_atom": 14, "magnetic_order": "none"}, "notes_on_the_results": {"notes": ["Aligned by the mean electrostatic potential, HSE06's valence-band top lies 0.62 eV below r²SCAN's, and its conduction-band bottom 0.57 eV above r²SCAN's, whose gap is 2.19 eV with the supercell's settings. Unless it is said below, a deep level stays put while those edges move, so its depth changes by that edge's shift.", "With r²SCAN, VASP also relaxed the states that are stable or nearly so in a larger supercell, of 192 atoms whose images lie 13.0 Å apart, and corrected them likewise. That changed their energies by +0.16 eV at +3, −0.11 eV at +2, 0.00 eV at 0, +0.02 eV at −1 and +0.08 eV at −2. The results include those changes, while the structures, the relaxation that follows a capture and any other state's energy are the first cell's. Counting from the valence-band top, the first cell alone gave (+3/0) unsettled at 0.18 eV; (0/−1) at 2.05 eV; (−1/−2) at 2.47 eV. Not all of that is settled.", "The level (+3/+1) isn't given: a further electron may well be held like the one before it, but this method can't show how deeply.", "At a charge of +3, it has 5 O at 1.70 to 1.79 Å, where Ti had 6 O at 1.95 to 1.98 Å (of which 1 O is now 2.20 Å away). At a charge of 0, with three unpaired electrons and 95% of the atoms' spin on one Mn, it has 6 O at 1.90 to 1.93 Å, where Ti had 6 O at 1.95 to 1.98 Å. At a charge of −1, with four unpaired electrons and 90% of the atoms' spin on one Mn, it has 6 O at 1.94 to 2.05 Å, where Ti had 6 O at 1.95 to 1.98 Å. At a charge of −2, with five unpaired electrons and 86% of the atoms' spin on one Mn, it has 6 O at 2.03 to 2.06 Å, where Ti had 6 O at 1.95 to 1.98 Å.", "The following capture's numbers are only for information, and aren't settled, since the energy of one of its two charges isn't. At a charge of −1 the defect can capture a hole from the valence-band top, which frees 2.07 eV. The atoms then move, by 1.2 amu^½ Å in mass-weighted distance, and give 0.82 eV to phonons, so the emission peaks at 1.25 eV. Of that relaxation, 0.25 eV is the correction for the cell's size, mostly for the ions' polarisation beyond it. The motion and its forces are only those within the cell. By the forces that set off that motion, the phonons' mean energy is 80 meV, and so the Huang–Rhys factor is 10. That makes the band 0.60 eV wide at half its height in the cold, and 0.63 eV at 300 K. The two states' parabolas cross 0.48 eV up, which is the classical barrier to capture without light. Any error in HSE06's gap passes into these energies.", "Where Mn has a partly filled d or f shell, its levels are less sure, since r²SCAN misplaces such a shell. At a charge of +3 a state with two unpaired electrons lay lowest in PBEsol, but had some of its charge in a band. So the one that was kept, with no unpaired electrons, may be an excited state, and that charge more stable than it seems. At a charge of −3 a state with four unpaired electrons lay lowest in PBEsol, but had some of its charge in a band. So the one that was kept, with no unpaired electrons, may be an excited state, and that charge more stable than it seems. Not every starting structure settled in the search for a distortion that traps an electron at a charge of +3, so a lower state at a charge of +2 may have been missed.", "These further numbers aren't settled. A state at a charge of +1 isn't counted, since some of the charge is in a band. If it is counted, then by r²SCAN's own states, at +3, +2, +1, 0, −1, −2 and −3, (+2/+1) lies 0.17 eV inside the valence band, and (+3/0) lies 0.13 eV above the valence-band top. A carrier in a wide orbital is counted from its band edge there, and moves with it from r²SCAN to HSE06. The energy of so spread a hole depends on the cell. At its one k-point, the perfect crystal's highest filled level lies 0.13 eV below the valence-band top.", "Whether a charge more negative than +1 is stable isn't known, since that turns on an energy that this method can't give.", "These numbers aren't settled, and are only for information. The charges that came out stable are +3, 0, −1 and −2. With the Fermi level at the valence-band top, the formation energy came out at 3.65 eV or less at a charge of +1, 0.02 eV at 0, 2.09 eV at −1, 4.62 eV at −2 and 9.31 eV at −3. A bound isn't a run's energy, but that of the next charge with a weakly bound carrier added. Counted from the valence-band top, the runs put the level (+3/0) at 0.13 eV, the level (0/−1) at 2.07 eV and the level (−1/−2) at 2.53 eV. In mid-gap the formation energy came out at 0.02 eV.", "O₂ is taken as no richer than at 1000 K and 1 bar, and all else is at 0 K. With the Fermi level less than 0.12 eV above the valence-band top its energy is below zero, so it would form until it had pushed the Fermi level back.", "No functional gave this defect settled charges or levels, so there are none to compare.", "Across a series of dopants on Ti's site in this crystal, r²SCAN, HSE06 and DD-RSH-CAM mostly agree on the trend of the levels that all three give as values. Among 10 dopants, 41 pairs of those levels have the same charges and lie at least 5% of the gap apart in some functional, and all three put 37 of these pairs in the same order. That leaves out any level that one of them doesn't settle, on which they may agree less. On whether a dopant can turn positive, negative, both or neither anywhere in the gap, they agree for 12 of the 13 whose stable charges all three give.", "The remaining notes are on the crystal's structure and ground state.", "The crystal lies 14 meV per atom above another structure of this formula, a measured one (COD 7206075) in space group I4_1/amd."]}, "run_times": {"this_property": ["Our DFT code, r²SCAN single point (6 atoms, 144 k-points): 5 s on 4 vCPUs (AMD EPYC).", "Our DFT code, HSE06 single point with band energies (6 atoms, 200 k-points, bands at 3 k-points): 17 s on 16 vCPUs (AMD EPYC).", "Our DFT code, r²SCAN single point with band energies (6 atoms, 490 k-points, bands at 4 k-points): 9 s on 4 vCPUs (Intel Xeon).", "Our DFT code, r²SCAN DFPT Γ-point phonons, permittivity and Born charges with their ground state (6 atoms, 216 k-points, further k-points of its own for the field's response): 23 s on 4 vCPUs (AMD EPYC).", "Our DFT code, r²SCAN DFPT Γ-point phonons with their ground state (6 atoms, 882 k-points): 14 s on 16 vCPUs (AMD EPYC).", "pydefect, finite-size charge corrections, 50 runs: 2 to 3 s each on 4 vCPUs, summing to 2.0 min.", "Its runs, timed or not, include those on the perfect crystal, and any on an element, but not those behind its hull of competing phases."]}}